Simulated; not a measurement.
{"formula": "VFeCoNi", "space_group": "Pmmm", "property": "magnetic ground state among collinear orders", "method": {"name": "r²SCAN", "program": "dft", "known_error": "On metals of V to Ni other than oxides and halides in our tests, it told rightly whether a magnet has a net moment or is an antiferromagnet in 82 of 96, made strong magnets' net moments 14% too large on average, and gave moments to 13 of 22 that have no magnetic order. Its competing phases and elements may have used any of our builds. Put on one zero, their energies agreed within 0.13 meV per atom in nine of ten, but about one magnetic run in fifty ended in another state."}, "notes": ["The moments are spins alone, and a site's is that within a sphere whose radius is about 0.4 of its atom's shortest bond.", "Moments that are too large can reverse the polarisation's sign, as they do in iron.", "r²SCAN puts the magnetic metals Cr, Fe and Co too low in energy beside many of their compounds, so one that has been made can seem unstable, most of all where that element is among its competing phases.", "In our tests r²SCAN made most magnetic metals' net moments too large, a few by over half. A weak moment can be several times too large, and even a large one may not be real."], "caution": "Some of these results are doubtful; see the notes after them.", "structure": {"cell": {"a": 3.584, "b": 3.532, "c": 3.57}, "sites": [["V", "1a", 0, 0, 0], ["Fe", "1d", 0.5, 0, 0.5], ["Co", "1f", 0.5, 0.5, 0], ["Ni", "1g", 0, 0.5, 0.5]], "relaxed_in": "r²SCAN", "starting_structure": "a calculated one from the Alexandria database"}, "values": {"magnetic_order": "ferrimagnetic", "kind_of_order_is_decided_in_this_method": true, "net_moment_μB_per_formula_unit": 1.86, "magnetisation_T": 0.48, "site_moments_μB": {"V": -1.49, "Fe": 2.53, "Co": 1.23, "Ni": 0.05}, "spin_polarisation_at_fermi_level_percent": -89, "list_of_orders": [{"order": "the ground state's order (spins opposed in none of the Co–Fe pairs at 2.51 Å, all of the Co–V pairs at 2.52 Å, none of the Fe–Fe pairs at 3.53 Å and none at 3.58 Å)", "energy_meV_per_magnetic_atom": 0}, {"order": "spins opposed in half of the Co–Fe pairs at 2.51 Å, half of the Co–V pairs at 2.52 Å, all of the Fe–Fe pairs at 3.53 Å and none at 3.58 Å (0.8 μB on V)", "energy_meV_per_magnetic_atom": 128}, {"order": "spins opposed in half of the Co–Fe pairs at 2.51 Å, half of the Co–V pairs at 2.52 Å, all of the Fe–Fe pairs at 3.53 Å and none at 3.58 Å (0.7 μB on V)", "energy_meV_per_magnetic_atom": 128}]}, "ground_state": {"method": "r²SCAN", "program": "dft", "energy_above_hull_meV_per_atom": 83}, "notes_on_the_results": {"notes": ["By their coarse meshes of k-points, the list's energies can be several meV off.", "The polarisation is averaged over about 0.1 eV, and is negative since it favours the minority spin.", "Spins are opposed in all of the Co–V pairs at 2.52 Å and in all of the Fe–V pairs at 2.53 Å.", "This is the lowest state found from 14 collinear starts. The list's distances and energies, per V or Fe or Co atom, are from rougher runs with fewer k-points, on the structure relaxed from parallel spins. Some spins of a parallel start turned over by themselves, so there is no relaxed parallel state to compare with. The list leaves out further states, from +148 up."]}}